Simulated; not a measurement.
{"formula": "BaLaCuO4", "space_group": "I4mm", "property": "lattice thermal conductivity", "of": {"temperature_K": 600}, "method": {"name": "the phonons' Boltzmann equation with three-phonon, four-phonon and isotope scattering but none by spins, and wave-like tunnelling between branches, on forces from r²SCAN", "program": "The DFT code, phono3py 4.13 and FourPhonon 1.3, with our own scripts for the force constants", "known_error": "In our tests near 300 K, some in PBEsol, crystals that were too anharmonic for this method or had imaginary modes came out at 0.3 to 4 times the measured value."}, "notes": ["The crystal is taken as perfectly ordered, and any mixing of its elements on one kind of site, as in a solid solution, would usually lower the conductivity, and greatly if their masses differ widely.", "Wavevectors q are in the reciprocal axes of the conventional cell.", "The remaining notes are on the crystal's structure and ground state.", "r²SCAN can choose the wrong magnetic order, or give one to a crystal that really has none."], "caution": "Some of these results are doubtful; see the notes after them.", "values": {"conductivity_W_per_m_K": null}, "structure": {"cell": {"a": 3.907, "c": 12.874}, "sites": [["Ba", "2a", 0, 0, 0], ["La", "2a", 0, 0, 0.28], ["Cu", "2a", 0, 0, 0.6445], ["O", "2a", 0, 0, 0.4661], ["O", "2a", 0, 0, 0.8003], ["O", "4b", 0, 0.5, 0.1536]], "relaxed_in": "r²SCAN", "starting_structure": "a calculated one from the Alexandria database"}, "ground_state": {"method": "r²SCAN", "program": "dft", "energy_above_hull_meV_per_atom": 21, "magnetic_order": "antiferromagnetic"}, "notes_on_the_results": {"notes": ["The conductivity isn't settled, since at 600 K the calculated widths of its phonons are on average 10.3% of their frequencies, and we trust this perturbation theory only up to 8%. Without four-phonon scattering, whose calculated rates are unsure once they are so high, the mean width would be 6.3%. The fitted force constants give no imaginary phonon.", "The solution itself came to 1.68 W/(m K), as a mean over directions. That and the figures below may be far off, and count as no values. In our tests, crystals that were too anharmonic mostly came out at 0.4 to 0.9 times their measured conductivities, but CuI at 4 times. The force constants were fitted to the forces in 72 randomly displaced supercells, without the long-range forces of Born charges, which couldn't be calculated.", "By direction, the solution came to 1.76 W/(m K) in the plane of a and b, and 1.51 along c.", "The forces are those of the antiferromagnetic state that was calculated, at 0 K. Its spins then have less symmetry than the crystal, so the fit averages the force constants over their domains, and misses the harmonic forces by 1.4%. Heat that the spins carry is left out, and so is their scattering of phonons. That scattering would lower the lattice's part, above all where the spins are disordered. In our test at 300 K, MnF₂, MnO and MnTe, and NiO and Fe₂O₃ with a U, came out at 0.7 to 1.4 times their measured conductivities, but Cr₂O₃ at 3.4 times.", "The heat capacity is 2.83 MJ/(m³ K). In displacements as large as classical thermal motion's, the cubic forces are 21% of the harmonic ones. The strongest bonds set that figure, which says little of a loosely held atom. Over all the modes, most of which carry little heat, the phonons' widths are on average 10.3% of their frequencies, and would be 6.3% without four-phonon scattering. Four-phonon collisions make 27% of the scattering of those that carry the heat.", "Half of the heat is carried by phonons below 56 cm⁻¹, and nine tenths below 292, in a spectrum that reaches 576. Half is carried by free paths of over 12 nm, in modes that hold 0.53% of the heat capacity. Half is carried by phonons that are faster than 2.9 km/s, and half by those that live longer than 3.5 ps. These medians follow whichever modes still carry the heat, so more scattering can raise them.", "By frequency, in steps of 50 cm⁻¹ from zero, the shares of the heat are 47, 26, 10, 2, 1, 4, 2, 1 and 2%, with 4% above 450. By branch, counted from the lowest at each wavevector, the first 6 carry 18, 40, 17, 3, 6 and 1%, and the other 15 together 16%.", "These are the 8 modes with the largest shares of the heat on this mesh of 1,690 wavevectors, each with its number of equivalent wavevectors, its frequency, speed and lifetime, and their joint share: branch 2 at q = (0, 0, 1/5), ×2, 16 cm⁻¹, 3.0 km/s, 77 ps, 4.0%; branch 1 at q = (0, 0, 1/5), ×2, 16 cm⁻¹, 3.0 km/s, 77 ps, 4.0%; branch 2 at q = (1/13, 0, 1/5), ×8, 26 cm⁻¹, 3.0 km/s, 16 ps, 3.7%; branch 1 at q = (1/13, 0, 0), ×4, 20 cm⁻¹, 3.0 km/s, 21 ps, 3.2%; branch 2 at q = (1/13, 1/13, 1/5), ×8, 35 cm⁻¹, 3.2 km/s, 12 ps, 3.0%; branch 3 at q = (1/13, 0, 0), ×4, 38 cm⁻¹, 5.7 km/s, 5.5 ps, 2.9%; branch 2 at q = (1/13, 0, 0), ×4, 21 cm⁻¹, 3.1 km/s, 19 ps, 2.9%; branch 3 at q = (1/13, 0, 1/5), ×8, 47 cm⁻¹, 5.6 km/s, 3.5 ps, 2.8%. The modes nearest Γ also stand for the longer waves that the mesh misses, so their shares, and those of the lowest frequencies, depend on the mesh. The four-phonon rates are sampled at random, so the lifetime and share of a mode that is scattered mostly that way can be far off.", "It would be 35% higher without four-phonon scattering, the same with one isotope of each element, and the same by relaxation times, which treat every collision as resisting the flow. Tunnelling between modes gives 26% of it, or 0.43 W/(m K), which is left out of the shares of the heat above. Our own correction for the longest sound waves, which phono3py's mesh samples poorly, gives 10% of the conductivity. In grains of 100 nm, whose walls scatter every phonon, it is 1.43 W/(m K), or 85% as much. That includes 0.43 W/(m K) of tunnelling, which was calculated again with the walls' scattering added to the modes' widths. Of the heat in those grains, tunnelling aside, half is carried below 65 cm⁻¹ and nine tenths below 328, and the lowest three branches carry 68%. With tunnelling, the conductivity within such a grain is 1.56 W/(m K) along a, 1.56 along b and 1.18 along c. Tunnelling isn't calculated again for the mean values without four-phonon scattering and with one isotope of each element, but is held at 0.43 W/(m K).", "By the fitted force constants, the lowest optical mode at Γ is 101 cm⁻¹, moving the atoms mostly perpendicular to c, with 54% of its kinetic energy on La and 44% on Ba; and the lowest mode of the waves that double the cell, at the zone-boundary point q = (0, 0, 1), is 66 cm⁻¹, moving the atoms mostly perpendicular to c, with 35% of its kinetic energy on Ba, 33% on La, 18% on Cu and 14% on O. A mode can be low because its atoms are heavy, so these shares needn't show which atom is held most loosely.", "At 600 K its phonons are strongly damped. Heat then also shifts their frequencies, which is left out, and can change the value by a third or more.", "A separate calculation of its harmonic spectrum, by frozen waves, found no imaginary mode at its own wavevectors.", "The remaining notes are on the crystal's structure and ground state.", "Without a U, the gap in r²SCAN of a compound with moments on an open d shell can be several times too narrow."]}, "run_times": {"this_property": ["Drawing of randomly displaced supercells: 1 s on 4 vCPUs (AMD EPYC).", "r²SCAN single point, 76 runs (spin-polarised): from 16 s (42 atoms, 12 k-points) to 59 s (70 atoms, 16 k-points) on 16 vCPUs, summing to 38 min.", "PBEsol+U single point, 9 runs (14 atoms, spin-polarised): from 11 s to 24 s (both of those: 48 k-points) on 4 vCPUs (AMD EPYC), summing to 2.7 min.", "PBEsol+U single point (14 atoms, 504 k-points, spin-polarised): 21 s on 16 vCPUs (AMD EPYC).", "PBEsol+U search for the lowest filling of the orbitals, 2 runs (14 atoms, 3×3×3 k-mesh, spin-polarised, light settings): 10 to 25 s each on 4 vCPUs (AMD EPYC).", "PBEsol+U relaxation (14 atoms, 120 k-points, spin-polarised, 7 steps): 19 s on 16 vCPUs (AMD EPYC).", "PBEsol+U single point with band energies, 2 runs (14 atoms, 504 k-points, spin-polarised): 28 s (bands at 19 k-points) and 29 s (bands at 135 k-points) on 16 vCPUs (AMD EPYC).", "phono3py and FourPhonon, phonon Boltzmann transport with three-phonon scattering and randomly sampled four-phonon processes, after a fit of force constants to given forces (7 atoms, 1,690 three-phonon q-points): 4.8 min on 16 vCPUs (AMD EPYC).", "Together these used 12 vCPU-hours."]}}